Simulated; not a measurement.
{"formula": "NbFe6Ge6", "space_group": "P6/mmm", "property": "phonon spectrum", "method": {"name": "harmonic phonons by finite displacements in r²SCAN", "program": "The DFT code for the forces and phonopy 4.13 for the interpolation, with our own scripts for the force constants and sums", "known_error": "In our tests on crystals that r²SCAN makes magnetic metals, the highest optical frequency at Γ, without any longitudinal shift, was typically 4% from the measured one and at worst 19% (12 crystals), but it gave a stable ferromagnet (hcp Co) a large imaginary mode in two programs."}, "notes": ["The force constants are from frozen waves at 8 distinct wavevectors, on a superlattice that is at least 16 Å across.", "The k-mesh stands for a supercell 40 Å across, and not the 48 or more that we aim at in a metal, to keep within our limits on one calculation's memory and time.", "The electrons are smeared by 0.15 eV, which weakens any anomaly that comes from the Fermi surface.", "The sums over the modes are given whether or not the crystal survives to each temperature, and leave out anharmonicity, thermal expansion, the electrons' part and the spins' part.", "The k-points can move a metal's low modes far: in our tests a denser mesh raised one by half in one metal, and made a large imaginary one real in another.", "An instability that the Fermi surface causes between the calculated wavevectors could be missed, as could a weak one to a uniform strain.", "The Debye temperature is that of a Debye spectrum with the same mean frequency, and can lie far from the usual one, which rests on the sound waves.", "The dispersion's lines are in the reciprocal axes of the conventional cell, and run from Γ up to the wave that doubles the primitive cell. A point with * is interpolated, which is least sure for the lowest branches, and can make a real mode imaginary.", "The remaining notes are on the crystal's structure and ground state.", "r²SCAN puts the magnetic metals Cr, Fe and Co too low in energy beside many of their compounds, so one that has been made can seem unstable, most of all where that element is among its competing phases.", "r²SCAN can give a metal moments that are too large, or that the real one lacks, and can choose the wrong order."], "values": {"has_imaginary_modes": false, "highest_frequency_cm-1": 337, "optical_frequencies_at_gamma_cm-1": [103, 103, 117, 117, 127, 137, 137, 140, 140, 150, 150, 175, 175, 180, 180, 189, 190, 190, 196, 200, 204, 206, 225, 228, 234, 234, 241, 264, 264, 272, 272, 283, 283, 307, 322, 337], "frequencies_at_zone_boundary_cm-1": {"A": [58, 58, 63, 63, 107, 130, 131, 131, 134, 134, 149, 149, 151, 151, 155, 155, 155, 173, 182, 182, 189, 189, 203, 206, 216, 216, 219, 261, 261, 266, 266, 266, 266, 270, 270, 290, 304, 320, 332], "M": [101, 101, 115, 120, 122, 126, 126, 127, 134, 146, 149, 151, 152, 154, 165, 168, 170, 172, 175, 181, 190, 196, 198, 217, 222, 223, 228, 230, 236, 239, 252, 258, 265, 277, 283, 286, 286, 309, 316], "L": [104, 112, 118, 118, 121, 125, 127, 133, 148, 148, 150, 150, 150, 152, 155, 165, 167, 174, 178, 184, 186, 193, 203, 217, 226, 227, 230, 235, 237, 247, 248, 257, 258, 259, 259, 296, 308, 309, 315]}, "dispersion_cm-1": {"(ζ, 0, 0)": {"ζ = 0": [0, 0, 0, 103, 103, 117, 117, 127, 137, 137, 140, 140, 150, 150, 175, 175, 180, 180, 189, 190, 190, 196, 200, 204, 206, 225, 228, 234, 234, 241, 263, 263, 272, 272, 283, 283, 307, 322, 337], "ζ = 1/4": [58, 64, 105, 109, 116, 124, 126, 129, 130, 139, 142, 143, 149, 150, 170, 175, 177, 181, 185, 186, 193, 201, 202, 202, 205, 208, 228, 236, 243, 256, 262, 264, 264, 264, 275, 281, 303, 316, 331], "ζ = 1/2": [101, 101, 115, 120, 122, 126, 126, 127, 134, 146, 149, 151, 152, 154, 165, 168, 170, 172, 175, 181, 190, 196, 198, 217, 222, 223, 228, 230, 236, 239, 252, 258, 265, 277, 283, 286, 286, 309, 316]}, "(ζ, ζ, 0)": {"ζ = 0": [0, 0, 0, 103, 103, 117, 117, 127, 137, 137, 140, 140, 150, 150, 175, 175, 180, 180, 189, 190, 190, 196, 200, 204, 206, 225, 228, 234, 234, 241, 263, 263, 272, 272, 283, 283, 307, 322, 337], "ζ = 1/3*": [99, 107, 119, 125, 125, 127, 130, 130, 131, 131, 152, 152, 154, 154, 165, 165, 172, 187, 187, 194, 195, 201, 206, 206, 213, 213, 213, 220, 236, 237, 259, 259, 276, 276, 279, 294, 294, 308, 308], "ζ = 1/2": [101, 101, 115, 120, 122, 126, 126, 127, 134, 146, 149, 151, 152, 154, 165, 168, 170, 172, 175, 181, 190, 196, 198, 217, 222, 223, 228, 230, 236, 239, 252, 258, 265, 277, 283, 286, 286, 309, 316]}, "(0, 0, ζ)": {"ζ = 0": [0, 0, 0, 103, 103, 117, 117, 127, 137, 137, 140, 140, 150, 150, 175, 175, 180, 180, 189, 190, 190, 196, 200, 204, 206, 225, 228, 234, 234, 241, 263, 263, 272, 272, 283, 283, 307, 322, 337], "ζ = 1/4*": [31, 31, 61, 87, 87, 125, 125, 134, 136, 136, 143, 143, 151, 151, 166, 166, 171, 181, 181, 190, 190, 190, 201, 206, 208, 212, 225, 245, 245, 264, 264, 268, 271, 271, 278, 278, 313, 316, 335], "ζ = 1/2": [58, 58, 63, 63, 107, 130, 131, 131, 134, 134, 149, 149, 151, 151, 155, 155, 155, 173, 182, 182, 189, 189, 203, 206, 216, 216, 219, 261, 261, 266, 266, 266, 266, 270, 270, 290, 304, 320, 332]}}, "density_of_states": {"bin_width_cm-1": 20, "percent_of_modes": [0, 0, 1, 1, 3, 5, 13, 13, 10, 10, 9, 7, 8, 9, 3, 5, 2]}, "mean_frequency_cm-1": 193, "mean_frequency_by_element_cm-1": {"Nb": 151, "Fe": 223, "Ge": 171}, "debye_temperature_of_the_mean_frequency_K": 371, "widest_gap_cm-1": 0, "zero_point_energy_meV_per_atom": 35.9, "vibrational_free_energy_meV_per_atom": {"50 K": 36, "100 K": 33, "200 K": 18, "298 K": -7, "600 K": -127, "1000 K": -346}, "vibrational_entropy_J_per_K_mol_atoms": {"50 K": 1.6, "100 K": 7.9, "200 K": 20.3, "298 K": 29.2, "600 K": 45.9, "1000 K": 58.5}, "isochoric_heat_capacity_J_per_K_mol_atoms": {"50 K": 4.7, "100 K": 13.9, "200 K": 21.1, "298 K": 23.1, "600 K": 24.5, "1000 K": 24.8}, "isochoric_specific_heat_at_298_K_J_per_g_K": 0.347, "mean_on_site_force_constant_N_per_m": {"Nb": 133, "Fe": 175, "Ge": 140}, "rms_displacement_along_one_axis_at_298_K_Å": {"Nb": 0.068, "Fe": 0.064, "Ge": 0.072}, "rms_displacement_along_one_axis_at_0_K_Å": {"Nb": 0.036, "Fe": 0.039, "Ge": 0.039}, "rms_displacement_by_axis_at_298_K_Å": {"Nb": {"c": 0.064, "perpendicular to c": 0.069}, "Fe": {"c": 0.064, "perpendicular to c": 0.064}, "Ge": {"c": 0.063, "perpendicular to c": 0.076}}}, "structure": {"cell": {"a": 5.017, "c": 8.115}, "sites": [["Nb", "1a", 0, 0, 0], ["Fe", "6i", 0.5, 0, 0.2497], ["Ge", "2c", "1/3", "2/3", 0], ["Ge", "2d", "1/3", "2/3", 0.5], ["Ge", "2e", 0, 0, 0.333]], "relaxed_in": "r²SCAN", "starting_structure": "a calculated one from the Materials Project"}, "ground_state": {"method": "r²SCAN", "program": "dft", "energy_above_hull_meV_per_atom": 11, "magnetic_order": "antiferromagnetic"}, "notes_on_the_results": {"notes": ["The zone's boundary is listed only where a wave doubles the cell. The softest mode there has 61% of its kinetic energy on Ge and 39% on Fe, and moves the atoms mostly perpendicular to c. Ge moves furthest.", "The spectrum has no gap wider than 6 cm⁻¹.", "The forces are those of its calculated antiferromagnetic order at 0 K."]}, "run_times": {"this_property": ["r²SCAN single point (13 atoms, 384 k-points, spin-polarised): 49 s on 4 vCPUs (AMD EPYC).", "r²SCAN single point, 52 runs (spin-polarised): from 61 s (13 atoms, 384 k-points) to 9.3 min (52 atoms, 96 k-points) on 16 vCPUs, summing to 3.5 h.", "phonopy, phonon spectrum and thermal properties from given force constants (13 atoms): 2 s on 4 vCPUs (AMD EPYC).", "phonopy, phonon density of states from given force constants (13 atoms): 2 s on 4 vCPUs (AMD EPYC).", "phonopy, phonon dispersion from given force constants (13 atoms): 2 s on 4 vCPUs (AMD EPYC).", "Together these used 56 vCPU-hours."]}}